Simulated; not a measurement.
{"formula": "AgVF5", "space_group": "C2/c", "property": "magnetic ground state among collinear orders", "method": {"name": "r²SCAN+U (U = 1 eV on V)", "program": "dft", "known_error": "On oxides and halides with a U in our tests, it told rightly whether a magnet has a net moment or is an antiferromagnet in 158 of 184, missed measured ordered moments by 0.3 μB on average, and gave an order to 10 of 11 that really have none. Its competing phases and elements may have used any of our builds. Put on one zero, their energies agreed within 0.13 meV per atom in nine of ten, but about one magnetic run in fifty ended in another state."}, "notes": ["The moments are spins alone, and a site's is that within a sphere whose radius is about 0.4 of its atom's shortest bond.", "A label such as F3 counts that element's sites, in the structure's order.", "In our tests on five chlorides and bromides, the gap in r²SCAN with a U was up to 1.5 eV too narrow. We have tested no fluoride, whose gap may be several eV too narrow.", "A U can give moments to a compound with one d electron that really has none, as it does the metal SrVO₃, and VO₂, whose ions really pair."], "caution": "Some of these results are doubtful; see the notes after them.", "structure": {"cell": {"a": 8.879, "b": 6.523, "c": 7.658, "beta": 112.25}, "sites": [["Ag", "4e", 0, 0.4799, 0.25], ["V", "4a", 0, 0, 0], ["F", "4e", 0, 0.0391, 0.25], ["F", "8f", 0.0529, 0.2764, 0.0018], ["F", "8f", 0.2089, 0.0678, 0.5999]], "relaxed_in": "r²SCAN+U (U = 1 eV on V)", "starting_structure": "a calculated one from the Alexandria database"}, "values": {"magnetic_order": "antiferromagnetic", "kind_of_order_is_decided_in_this_method": false, "net_moment_μB_per_formula_unit": 0.0, "site_moments_μB": {"V": [0.77, -0.77], "F3": [0.03, -0.03]}, "list_of_orders": [{"order": "spins opposed in all of the V–V pairs at 3.83 Å and half at 5.51 Å", "energy_meV_per_magnetic_atom": -1.0}, {"order": "spins opposed in all of the V–V pairs at 3.83 Å and all at 5.51 Å", "energy_meV_per_magnetic_atom": -0.8}, {"order": "the ground state's order (spins opposed in all of the V–V pairs at 3.83 Å and none at 5.51 Å)", "energy_meV_per_magnetic_atom": -0.8}, {"order": "spins opposed in half of the V–V pairs at 3.83 Å and none at 5.51 Å", "energy_meV_per_magnetic_atom": -0.2}, {"order": "parallel spins", "energy_meV_per_magnetic_atom": 0}]}, "ground_state": {"method": "r²SCAN+U", "program": "dft", "energy_above_hull_meV_per_atom": 0}, "notes_on_the_results": {"notes": ["By their coarse meshes of k-points, the list's energies can be several meV off.", "The magnetic order is undecided, since the lowest states are too close to rank with confidence. One of them has a net moment of 1.0 μB per formula unit, and the values are for another. Spins are opposed in all of the V–V pairs at 3.83 Å and in none at 5.51 Å. The spins form alternating (001) layers, 3.5 Å apart. The pairs that F bridges at over 140° are V–F–V at 3.83 Å (165°), all opposed.", "This is the lowest state found from nine collinear starts. The list's distances and energies, per V, are from rougher runs with fewer k-points, on the structure relaxed from parallel spins. With the full k-points, and relaxed only where that promised a gain, this state lies 0.8 meV per V below parallel spins. Relaxing this order promised next to no gain, so its structure is the one to which the parallel start relaxed. The order that is lowest in the list has no final run to set against this one, so the pattern of the opposed spins is in doubt. The gap depends on the order: in r²SCAN+U and on the same k-points, another state, with a net moment of 1.0 μB per formula unit, has a gap that is 0.19 eV narrower. The list leaves out further states, from 0.0 up.", "The electrons with a U may settle in several states, and this is the lowest that a search found in this cell."]}}